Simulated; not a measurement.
{"formula": "La8Y6Mg", "space_group": "R-3", "property": "Bader charges", "method": {"name": "r²SCAN, with Bader's analysis of the density", "program": "our DFT code", "known_error": "In our tests on over 100 crystals, our DFT code's and VASP's mean charges of an element differed by 0.01 e in the median, and by about 0.3 e at most, in perchlorates, where our DFT code's match a calculation with all the electrons."}, "notes": ["A Bader charge is not an oxidation state: in a salt it's usually smaller, and in an alloy it also counts how the atoms share the space.", "Our own script averages the atoms' charges, and gives any maximum of the density on a bond between two like atoms of a non-metal or metalloid to those atoms.", "The remaining notes are on the crystal's structure and ground state.", "r²SCAN can give a metal moments that are too large, or that the real one lacks, and can choose the wrong order."], "caution": "Some of these results are doubtful; see the notes after them.", "values": {"mean_charges_e": null}, "structure": {"cell": {"a": 6.386, "c": 44.786}, "sites": [["La", "6c", 0, 0, 0.3333], ["La", "18f", 0.0001, 0.3336, 0.132], ["Y", "18f", 0.0005, 0.3277, 0.9345], ["Mg", "3a", 0, 0, 0]], "relaxed_in": "r²SCAN", "starting_structure": "a calculated one from the Alexandria database"}, "ground_state": {"method": "r²SCAN", "program": "our DFT code", "energy_above_hull_meV_per_atom": 63, "magnetic_order": "ferrimagnetic", "kind_of_order_is_decided_in_this_method": false}, "notes_on_the_results": {"notes": ["A run for this analysis departs from the ground state's: a moment differs by 0.21 μB. So one of the two isn't converged, or they are in different states. For that reason its figures, which follow, don't count as the crystal's values.", "Bader charges, in e, as each element's mean: La −0.09, Y +0.27 and Mg −0.65.", "The density has maxima away from the nuclei, whose 0.28 electrons per formula unit belong to no atom.", "The atoms' regions have mean volumes, in Å³, of: La 37.8, Y 31.6 and Mg 32.4.", "The remaining notes are on the crystal's structure and ground state.", "The magnetic order is undecided, since the runs disagree on how the lowest states rank."]}, "run_times": {"this_property": ["Our DFT code, r²SCAN single point with Bader charges, 2 runs (15 atoms, 242 k-points, spin-polarised): 5.0 to 5.9 min each on 16 vCPUs (Intel Xeon)."]}}